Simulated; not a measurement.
{"formula": "Na3TlIn2Br6", "space_group": "C2/m", "property": "spin–orbit splittings at the band edges", "method": {"name": "r²SCAN with spin–orbit coupling", "program": "dft", "known_error": "In our tests on 11 semiconductors with no atom heavier than tellurium, r²SCAN's split-off energies were typically 5% under the measured ones (in Carrier and Wei, arXiv:cond-mat/0403409), while its gaps are usually too narrow, and its spin splittings have had only one test against measurement (Sakano et al., arXiv:1205.3005)."}, "notes": ["The bands, and so the gap, were made self-consistent with spin–orbit coupling, with no atom moved.", "The crystal has an inversion, which with time reversal keeps every level twofold, so no band's spins are split.", "Coordinates of k are in the reciprocal axes of the conventional cell.", "The remaining notes are on the crystal's structure and ground state.", "Without spin–orbit coupling, the gap in r²SCAN+rVV10 of a halide of Tl or Pb is typically about 10% too narrow."], "structure": {"cell": {"a": 19.586, "b": 4.296, "c": 9.059, "beta": 107.56}, "sites": [["Na", "2a", 0, 0, 0], ["Na", "4i", 0.3339, 0, 0.6654], ["Tl", "2c", 0, 0, 0.5], ["In", "4i", 0.3325, 0, 0.1641], ["Br", "4i", 0.1586, 0, 0.1039], ["Br", "4i", 0.1748, 0, 0.5669], ["Br", "4i", 0.4934, 0, 0.7702]], "relaxed_in": "r²SCAN+rVV10", "starting_structure": "a calculated one from the Alexandria database"}, "values": {"r²SCAN_gap_without_the_coupling_eV": 2.56, "r²SCAN_gap_with_the_coupling_eV": 2.47, "valence_top_at": "zone-boundary point k = (1, 0, −0.5)", "conduction_bottom_at": "zone-boundary point k = (0.5, 0.5, 0)", "valence_spin_splitting_meV": 0, "valence_spin_splitting_coefficient_α_eV_Å": 0, "conduction_spin_splitting_meV": 0, "conduction_spin_splitting_coefficient_α_eV_Å": 0}, "ground_state": {"method": "r²SCAN+rVV10", "program": "dft", "energy_above_hull_meV_per_atom": 43, "magnetic_order": "none"}, "notes_on_the_results": {"notes": ["Without the coupling, neither edge is a threefold level that lies clear of the other bands, so no split-off energy is given."]}, "run_times": {"this_property": ["r²SCAN single point, 2 runs (12 atoms): 10 s (24 k-points) and 26 s (108 k-points) on 4 vCPUs (Intel Xeon).", "r²SCAN single point with band energies (12 atoms, 24 k-points, bands at 65 k-points): 15 s on 16 vCPUs (Intel Xeon).", "r²SCAN single point with band energies (12 atoms, 24 k-points, bands at 43 k-points): 24 s on 4 vCPUs (Intel Xeon).", "r²SCAN+SOC single point with band energies (12 atoms, 24 k-points, with a search for the band edges over many further k-points): 14 s on 16 vCPUs (Intel Xeon).", "Together these used 12 vCPU-minutes."]}}